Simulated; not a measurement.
{"formula": "Zn3(BO3)2", "space_group": "P-1", "property": "Bader charges", "method": {"name": "r²SCAN, with Bader's analysis of the density", "program": "our DFT code", "known_error": "In our tests on over 100 crystals, our DFT code's and VASP's mean charges of an element differed by 0.01 e in the median, and by about 0.3 e at most, in perchlorates, where our DFT code's match a calculation with all the electrons."}, "notes": ["A Bader charge is not an oxidation state: in a salt it's usually smaller, and in an alloy it also counts how the atoms share the space.", "Our own script averages the atoms' charges, and gives any maximum of the density on a bond between two like atoms of a non-metal or metalloid to those atoms.", "The remaining notes are on the crystal's structure and ground state.", "The gap in r²SCAN is typically 20 to 30% too narrow, by our tests."], "structure": {"cell": {"a": 6.292, "b": 8.234, "c": 10.016, "alpha": 90.16, "beta": 90.25, "gamma": 73.27}, "sites": [["Zn", "2i", 0.0151, 0.2885, 0.4186], ["Zn", "2i", 0.1083, 0.0665, 0.1566], ["Zn", "2i", 0.2227, 0.1054, 0.6767], ["Zn", "2i", 0.2498, 0.4006, 0.076], ["Zn", "2i", 0.4389, 0.7171, 0.1782], ["Zn", "2i", 0.4806, 0.7221, 0.6605], ["B", "2i", 0.1572, 0.577, 0.326], ["B", "2i", 0.1829, 0.5867, 0.8247], ["B", "2i", 0.3391, 0.9006, 0.9164], ["B", "2i", 0.3354, 0.9324, 0.4131], ["O", "2i", 0.0031, 0.3081, 0.1156], ["O", "2i", 0.0257, 0.7162, 0.3915], ["O", "2i", 0.1691, 0.0088, 0.8442], ["O", "2i", 0.1813, 0.0631, 0.3497], ["O", "2i", 0.2199, 0.5932, 0.1966], ["O", "2i", 0.2288, 0.4225, 0.3894], ["O", "2i", 0.2401, 0.6161, 0.6965], ["O", "2i", 0.3053, 0.4478, 0.8945], ["O", "2i", 0.3296, 0.9042, 0.0535], ["O", "2i", 0.3273, 0.9138, 0.5495], ["O", "2i", 0.4903, 0.2136, 0.1488], ["O", "2i", 0.498, 0.1787, 0.6597]], "relaxed_in": "r²SCAN", "starting_structure": "a calculated one from the Materials Project"}, "values": {"mean_charges_e": {"Zn": 1.37, "B": 2.42, "O": -1.49}, "mean_basin_volumes_Å3": {"Zn": 10.6, "B": 1.5, "O": 14.9}}, "ground_state": {"method": "r²SCAN", "program": "our DFT code", "energy_above_hull_meV_per_atom": 25, "magnetic_order": "none"}, "run_times": {"this_property": ["Our DFT code, r²SCAN single point with Bader charges (44 atoms, 80 k-points): 52 s on 16 vCPUs (AMD EPYC)."]}}